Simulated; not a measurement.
{"formula": "RbTlPaBr6", "space_group": "P-31c", "property": "magnetic ground state among collinear orders", "method": {"name": "r²SCAN+rVV10", "program": "dft", "known_error": "On compounds of Ce, Yb and the actinides in our tests, it told rightly whether a magnet has a net moment or is an antiferromagnet in 29 of 41, and gave moments to 30 of 43 that have no magnetic order. Its competing phases and elements may have used any of our builds. Put on one zero, their energies agreed within 0.13 meV per atom in nine of ten, but about one magnetic run in fifty ended in another state."}, "notes": ["The moments are spins alone, and a site's is that within a sphere whose radius is about 0.4 of its atom's shortest bond.", "The values with spin–orbit coupling rest on a further run, with no atom moved and the spins started along c. All the others leave it out.", "Few compounds of Pa have been made, so a missing competing phase is likelier than usual.", "A partly filled 5f shell has several states in r²SCAN, and a calculation can end in one that is up to 0.1 eV per atom above the lowest, with another gap and another ranking of the magnetic orders.", "The moments on protactinium are the spins alone, without the orbital moment, which opposes the spin and is usually as large or larger. The real moments on protactinium, and their order, may be quite different, or they may vanish.", "r²SCAN puts the filled 5f levels of protactinium too high and the empty ones too low, so the real gap may be much wider than r²SCAN's, as it was by 1.5 to 2 eV in our tests of three dioxides.", "With spin–orbit coupling a gap in r²SCAN+rVV10 is usually too narrow, so it needn't be nearer the real one than the gap without."], "caution": "Some of these results are doubtful; see the notes after them.", "values": {"magnetic_order": "ferromagnetic", "kind_of_order_is_decided_in_this_method": false, "net_moment_μB_per_formula_unit": 1.0, "magnetisation_T": 0.032, "site_moments_μB": {"Pa": 0.97}, "with_spin_orbit": {"sizes_of_spin_moments_μB": {"Pa": 0.9}, "net_spin_moment_μB_per_formula_unit": 0.93}, "without_it_on_the_same_k_points": {"sizes_of_spin_moments_μB": {"Pa": 0.97}, "net_spin_moment_μB_per_formula_unit": 1.0}, "list_of_orders": [{"order": "spins opposed in all of the Pa–Pa pairs at 7.75 Å", "energy_meV_per_magnetic_atom": -0.1}, {"order": "spins opposed in 1/3 of the Pa–Pa pairs at 7.75 Å", "energy_meV_per_magnetic_atom": -0.1}, {"order": "spins opposed in half of the Pa–Pa pairs at 7.75 Å", "energy_meV_per_magnetic_atom": 0.0}, {"order": "spins opposed in 2/3 of the Pa–Pa pairs at 7.75 Å", "energy_meV_per_magnetic_atom": 0.0}, {"order": "parallel spins", "energy_meV_per_magnetic_atom": 0}]}, "structure": {"cell": {"a": 8.222, "c": 12.257}, "sites": [["Rb", "2c", "1/3", "2/3", 0.25], ["Tl", "2b", 0, 0, 0], ["Pa", "2d", "2/3", "1/3", 0.25], ["Br", "12i", 0.0557, 0.3837, 0.6195]], "relaxed_in": "r²SCAN+rVV10", "starting_structure": "a calculated one from the Alexandria database"}, "ground_state": {"method": "r²SCAN+rVV10", "program": "dft", "energy_above_hull_meV_per_atom": 53}, "notes_on_the_results": {"notes": ["By their coarse meshes of k-points, the list's energies can be several meV off.", "The magnetic order is undecided, since the lowest states are too close to rank with confidence. One of them has opposed spins and no net moment, and the values are for another. The spins lie 7.8 Å or more apart and hardly couple, so they would be paramagnetic at all but the lowest temperatures.", "No state is clearly lower than this one, of those found from six collinear starts. The list's distances and energies, per Pa, are from rougher runs with fewer k-points, on the structure relaxed from parallel spins. With the full k-points, and relaxed only where that promised a gain, the best other state lies 0.1 meV per Pa lower. That is so slight that parallel spins are shown by convention. The list leaves out the state without moments, which lies at +613."]}}